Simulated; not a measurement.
{"formula": "Ag5ZnGa8", "space_group": "I-4", "property": "orbital make-up of the electronic states", "method": {"name": "r²SCAN, with Löwdin's projections of the states", "program": "our DFT code", "known_error": "In our tests on 61 crystals, our DFT code and VASP agreed within 0.05 eV on a centre and 1 point on a share nine times in ten, but another choice of orbitals often changes a share by 10 to 60% of itself, and typically moves a centre by 0.1 eV, or by 0.3 for an early metal's d and 0.7 for a metal's p."}, "notes": ["Our DFT code projects the states on free atoms' orbitals, made orthogonal by Löwdin's method, and our own script averages over energy, so counts and shares are approximate.", "A shell's centre is the mean energy of the middle 80% of its filled states, over all its element's atoms, and its marks are the means around their 10% and 90% points. Its count includes its share of the bonds, so a formally empty shell has one too.", "In our tests against measurement (in arXiv:1505.05245 and arXiv:2007.11150), r²SCAN put the d states of Zn and Cd 1.6 to 3.2 eV too high.", "Energies are from the Fermi level, and states are counted down to −12 eV, or −17 for Zn 3d, Ga 4s and Ga 4p. A shell may have gaps between its marks, so its centre is a mean and needn't be a level. Weight in a distant band can pull a mark far out, and the centre too.", "Densities of states are of both spins, and are converged to about 5%, except beside narrow peaks and in dips. Those at the Fermi level are averaged over about 0.1 eV, so beside a steep edge they take in its tail.", "The rest of the states lies in shells that aren't named, such as most elements' outer s, or in no orbital, as between the atoms. Most metals' empty p shells aren't projected on, so their neighbours' counts and shares take in part of that weight."], "caution": "The crystal's structure or ground state is in some doubt; see the notes after the results.", "structure": {"cell": {"a": 8.68, "c": 6.75}, "sites": [["Ag", "2a", 0, 0, 0], ["Ag", "8g", 0.0883, 0.1546, 0.6483], ["Zn", "2c", 0, 0.5, 0.25], ["Ga", "8g", 0.1088, 0.3805, 0.9184], ["Ga", "8g", 0.1248, 0.2183, 0.2495]], "relaxed_in": "r²SCAN", "starting_structure": "a calculated one from the Alexandria database"}, "values": {"filled_shells": {"Ag 4d": {"electrons_per_atom": 9.7, "centre_eV": -5.36, "lower_mark_eV": -6.5, "upper_mark_eV": -4.2}, "Zn 3d": {"electrons_per_atom": 9.9, "centre_eV": -7.9, "lower_mark_eV": -8.2, "upper_mark_eV": -7.5}, "Ga 4s": {"electrons_per_atom": 1.3, "centre_eV": -6.13, "lower_mark_eV": -9.6, "upper_mark_eV": -1.3}, "Ga 4p": {"electrons_per_atom": 2.2, "centre_eV": -3.75, "lower_mark_eV": -8.2, "upper_mark_eV": -0.6}}, "states_at_the_fermi_level_per_eV_per_atom": 0.35, "mean_states_per_eV_per_atom_in_ranges_from_the_fermi_level": {"−1.5 to 0 eV": 0.32, "−0.3 to 0 eV": 0.33, "0 to 0.3 eV": 0.31, "0 to 1.5 eV": 0.33}, "shares_at_the_fermi_level_percent": {"Ga 4p": 62, "Ga 4s": 18, "Ag 4d": 6, "the rest": 13}, "states_at_the_fermi_level_per_eV_per_atom_of_its_element": {"Ag 4d": 0.062, "Zn 3d": 0.015, "Ga 4s": 0.11, "Ga 4p": 0.38}}, "ground_state": {"method": "r²SCAN", "program": "our DFT code", "energy_above_hull_meV_per_atom": 108, "magnetic_order": "none"}, "notes_on_the_results": {"notes": ["Within 1.5 eV of the Fermi level the density of states, per eV and atom and averaged over about 0.1 eV, is highest (0.38) at −0.55 eV. Within 1.5 eV of the Fermi level it is lowest (0.26) at −0.80 eV.", "The remaining notes are on the crystal's structure and ground state.", "The crystal's relaxation moved far from the starting structure."]}, "run_times": {"this_property": ["Our DFT code, r²SCAN single point with density of states (14 atoms, 7×7×7 k-mesh, 13×13×13 k-mesh for the density of states): 3.9 min on 16 vCPUs (Intel Xeon)."]}}